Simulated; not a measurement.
{"formula": "Rb2NbI4Cl2", "space_group": "C2/m", "property": "band gap", "method": {"name": "HSE06, without phonons or spin–orbit coupling", "program": "dft", "known_error": "In our one test on a magnet of a 4d or 5d metal HSE06's gap was about 2 eV wider than the measured one, and in 44 magnetic insulators of 3d metals it missed by 0.7 eV on average."}, "notes": ["Whether the gap is direct is judged in the zone of the magnetic cell, which is twice as large as the crystal's primitive cell and folds its bands.", "Spin–orbit coupling, which is left out, may narrow this gap.", "In our tests on 207 iodides, it took 0.2 eV off the gap in the median, and up to 0.5.", "An atomic sphere holds only a third to three quarters of a 4d or 5d ion's spin.", "The remaining notes are on the crystal's structure and ground state.", "r²SCAN+rVV10 can choose the wrong magnetic order, or give one to a crystal that really has none."], "values": {"band_gap_eV": 1.69, "gap_type": "indirect, but nearly direct", "least_direct_gap_eV": 1.72, "band_gap_with_spin_orbit_eV": null, "sizes_of_the_largest_moments_within_atomic_spheres_μB": {"Nb": 0.62}}, "structure": {"cell": {"a": 12.59, "b": 8.137, "c": 6.349, "beta": 97.09}, "sites": [["Rb", "4i", 0.3464, 0, 0.7102], ["Nb", "2a", 0, 0, 0], ["I", "8j", 0.1048, 0.2486, 0.7888], ["Cl", "4i", 0.1431, 0, 0.2772]], "relaxed_in": "r²SCAN+rVV10", "starting_structure": "a calculated one from the Alexandria database"}, "ground_state": {"method": "r²SCAN+rVV10", "program": "dft", "energy_above_hull_meV_per_atom": 9, "band_gap_eV": 0.71, "band_gap_with_spin_orbit_eV": 0.7, "magnetic_order": "antiferromagnetic"}, "notes_on_the_results": {"notes": ["HSE06 with spin–orbit coupling isn't set up here for magnets. The change that the coupling makes in r²SCAN+rVV10 would leave a gap of 1.68 eV, but what it does to this partly filled shell there needn't hold in HSE06."]}, "run_times": {"this_property": ["HSE06 single point with band energies (18 atoms, 12 k-points, bands at 7 k-points, spin-polarised): 60 s on 32 vCPUs (Intel Xeon)."]}}